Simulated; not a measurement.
{"formula": "Ca2Si", "space_group": "P6_3/mmc", "property": "optical response and colour of a metal", "method": {"name": "r²SCAN", "program": "dft", "known_error": "In our tests on 21 metals, its reflectance near 633 nm missed the measured one by 4 percentage points in the median, but by 19 to 28 in copper, TiN and AuAl₂, and in an earlier test by 38 in VN."}, "notes": ["The spectrum is that of independent particles, without local fields or spin–orbit coupling. The free electrons' damping isn't calculated, but taken as 0.1 eV. The transitions between bands are smeared by 0.1 eV, and their lifetimes, which would smooth peaks and dips, are left out.", "A reflectance is a flat surface's at normal incidence, and the colour is that of its mirror reflection in daylight. They and ε are means over polarisations. The film is free-standing and has that mean ε, and the sunlight is AM1.5G. The sphere is far smaller than the wavelength, and a value for a range is a mean over photon energy."], "caution": "Some of these results are doubtful; see the notes after them.", "values": {"unscreened_plasma_energy_of_free_electrons_eV": null, "polarisation_of_plasmon_and_onset": "none, as they are those of the mean ε", "lowest_plasmon_eV": null, "interband_onset_eV": 0.51, "reflectance_percent": {"450 nm": 53, "550 nm": 51, "633 nm": 49, "650 nm": 48}, "permittivity_at_633_nm": {"ε1": 16, "ε2": 20}, "interband_ε2": {"0.5 eV": 0.92, "0.75 eV": 1.9, "1 eV": 3.0, "1.25 eV": 5.4, "1.5 eV": 9.9, "2 eV": 21, "3 eV": 11, "5 eV": 8.1}, "colour_CIELAB": {"L*": 77, "a*": -3, "b*": -1, "C*": 3}, "sunlight_absorbed_by_an_opaque_piece_percent": 55, "daylight_through_a_10_nm_film_percent": 19, "width_of_hyperbolic_range_eV": 0.0, "absorption_of_a_small_sphere_in_water_um2_per_um3": {"400 to 700 nm": 14, "700 to 1350 nm": 1.9}, "mean_interband_ε2_from_800_to_2500_nm": 4.2}, "structure": {"cell": {"a": 5.074, "c": 6.991}, "sites": [["Ca", "2a", 0, 0, 0], ["Ca", "2c", "1/3", "2/3", 0.25], ["Si", "2d", "1/3", "2/3", 0.75]], "relaxed_in": "r²SCAN", "starting_structure": "a calculated one from the Alexandria database"}, "ground_state": {"method": "r²SCAN", "program": "dft", "energy_above_hull_meV_per_atom": 54, "magnetic_order": "none"}, "notes_on_the_results": {"notes": ["In this method it is a semimetal, whose few free carriers depend on how the Fermi level is smeared. Their plasma energy comes out about 1.2 eV (1.1 across c and 1.3 along c), which is too rough to count as a value, and the plasmon gets none either.", "Up to 8 eV, the mean ε₂ of the transitions between bands has local peaks of 25 at 2.4 eV and 11 at 4.0 eV. It first reaches 1 at 0.51 eV.", "At 633 nm, depending on the polarisation, it reflects 50% across c and 47% along c, a contrast of 2 points by the unrounded values.", "Between 0.5 and 5 eV, a small sphere of it in water absorbs with its most prominent peak at 3.26 eV, where its cross-section for each volume is 41 μm² per μm³ and ε is −1.1 + 7.2i for the polarisation that absorbs most. By 5 eV that cross-section has risen further, to 65. The sphere's plasmon needs ε₁ near −3.5 and a small ε₂.", "From 3.35 eV to 3.58 eV, ε₁ is negative for one polarisation and positive for another, and that is the widest of several such stretches. But to count as hyperbolic it has to be larger in size than ε₂ in both, and no such range is 0.05 eV wide. Within that stretch it comes nearest at 3.52 eV, where ε is 0.74 + 7.1i across c and −0.73 + 7.6i along c.", "The remaining notes are on the crystal's structure and ground state.", "The crystal lies 54 meV per atom above another structure of this formula, one from the Materials Project in space group Pnma."]}, "run_times": {"this_property": ["r²SCAN single point with independent-particle optics (6 atoms, 567 k-points, 89 bands, k·p interpolation between the k-points): 45 s on 4 vCPUs (Intel Xeon)."]}}